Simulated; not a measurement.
{"material": "amorphous Si oxynitride with 64% N", "nominal_atomic_percent": {"N": 38.55, "O": 21.69, "Si": 39.76}, "how_its_cells_were_made": "The learned potential PET-MAD-S 1.6 cooled 6 melts of about 98 atoms (starting temperature 3800 to 4400 K) at 83 to 98 K/ps, with its pressure corrected to DFT's, to 45% of their starting temperature, and then to 300 K in a few ps. VASP, in r²SCAN+rVV10 without spin, then relaxed each glass's atoms and volume at 0 K. Springs kept the hot anions from pairing. So fast a quench leaves more disorder than a real glass has, and the composition may really crystallise or unmix.", "cell": "Number 4 of 6. One cell's values scatter about the glass's.", "atoms_in_the_cell": {"N": 38, "O": 23, "Si": 40}, "structure": {"method": "A learned potential's quench, last relaxed in r²SCAN+rVV10 by our DFT code.", "cubic_cell_side_angstrom": 10.432, "positions_angstrom": {"N": [[10.3, 1.11, 0.58], [2.53, 2.29, 1.0], [2.42, 1.28, 3.73], [8.75, 9.18, 1.0], [0.32, 3.76, 0.18], [9.23, 6.51, 2.25], [5.38, 5.67, 5.72], [10.07, 2.04, 8.48], [9.89, 8.74, 5.82], [5.25, 9.3, 8.34], [1.84, 2.21, 6.85], [2.32, 10.0, 1.58], [8.18, 6.51, 5.01], [1.61, 5.37, 1.91], [8.18, 8.91, 3.57], [1.94, 0.74, 9.24], [7.39, 5.65, 7.62], [9.92, 7.05, 7.78], [10.3, 2.18, 5.2], [2.09, 3.82, 4.46], [10.31, 9.45, 9.04], [5.44, 7.64, 10.34], [0.67, 4.42, 6.82], [3.22, 4.57, 10.13], [1.97, 9.06, 4.38], [4.45, 0.18, 5.1], [6.9, 8.19, 6.14], [1.8, 6.93, 6.33], [8.63, 3.29, 6.67], [4.1, 6.69, 8.02], [8.28, 7.12, 9.91], [4.37, 1.31, 7.91], [5.41, 1.6, 2.67], [7.77, 3.27, 9.43], [8.09, 9.19, 8.21], [4.78, 2.6, 5.31], [3.43, 4.57, 6.93], [7.79, 0.99, 2.07]], "O": [[4.19, 0.31, 0.03], [7.49, 2.61, 4.32], [2.99, 8.33, 9.91], [1.62, 5.78, 8.94], [0.39, 6.78, 4.01], [2.53, 9.98, 6.88], [0.03, 10.41, 2.95], [4.1, 8.07, 5.73], [1.06, 7.8, 1.34], [9.34, 4.34, 4.03], [6.46, 0.58, 10.22], [3.92, 4.21, 2.34], [7.24, 3.56, 1.8], [3.28, 6.08, 4.28], [6.33, 5.21, 0.05], [0.36, 2.67, 2.69], [9.57, 4.87, 8.85], [5.95, 3.47, 7.38], [3.75, 7.7, 1.95], [5.66, 9.51, 1.99], [6.59, 0.49, 6.75], [5.22, 2.95, 0.24], [6.76, 7.21, 1.82]], "Si": [[0.77, 6.02, 7.38], [0.93, 7.94, 5.22], [8.71, 6.2, 8.53], [9.52, 3.35, 9.46], [4.38, 7.99, 9.04], [3.31, 5.33, 8.57], [6.22, 0.5, 1.47], [6.85, 6.44, 6.15], [2.12, 3.76, 6.2], [3.68, 6.51, 5.96], [0.24, 0.67, 9.36], [0.79, 2.46, 1.17], [3.29, 9.44, 5.52], [8.29, 8.28, 5.07], [8.86, 3.1, 5.02], [2.76, 4.91, 3.3], [1.17, 2.42, 4.08], [1.66, 10.25, 3.17], [9.31, 0.22, 1.77], [5.16, 0.39, 9.16], [8.3, 8.02, 2.23], [5.26, 8.06, 1.52], [6.65, 9.36, 7.33], [9.17, 5.89, 3.89], [9.68, 8.75, 7.53], [8.78, 8.83, 9.77], [6.8, 6.71, 0.14], [5.15, 1.19, 6.34], [0.51, 6.61, 2.27], [2.68, 0.71, 0.35], [3.81, 3.45, 0.88], [0.0, 2.72, 6.91], [2.65, 0.99, 7.7], [4.2, 1.5, 4.01], [7.47, 3.89, 7.75], [2.55, 8.42, 1.04], [6.7, 3.66, 0.27], [4.99, 4.08, 6.21], [1.58, 4.93, 0.13], [7.01, 2.3, 2.83]]}}, "density": {"method": "The volume that VASP's r²SCAN+rVV10 gave after the learned potential's quench.", "known_error": "It was 4% from the measured density (root mean square) in 45 oxide glasses and dense films.", "g_per_cm3": 2.96}, "thermal_conductivity": {"method": "Calculated by the harmonic theory of Allen and Feldman, in r²SCAN+rVV10 without spin, by our plane-wave PAW DFT code. That relaxed the cell's atoms again at its volume, to 0.003 eV/Å, and found its force constants by perturbation theory, at 500 eV and Γ. They were interpolated to 4×4×4 wavevectors, with the long-ranged forces of the Born charges. A mode's diffusivity sums its couplings to the others by the heat flux, and we gave that sum's delta function a Gaussian's standard deviation of 1.7 meV, which is four spacings of the lower half of the modes. The modes have Bose–Einstein statistics, and the structure is frozen at every temperature. Anharmonicity, the long free paths of sound waves, any electrons' heat and a film's interfaces are left out.", "known_error": "It usually reads low, and it failed its check on films. For about 55 bulk oxide glasses at room temperature, it gave a median 0.8 of the measured value, and 0.65 to 1.1 for eight in ten. About a quarter of those were measured as diffusivities, which we multiplied by our own heat capacities. For 19 oxide and nitride films the median was 0.8 too, but that range was 0.5 to 1.6, and it predicted the changes between one laboratory's films no better than assuming none. In–Zn and In–Ga–Zn oxides read 0.45 to 0.75, and no oxide of Hf or Zr could be checked. Other temperatures are nearly unchecked, and the cold values can be much lower still, as Si₃N₄'s was at 100 K.", "cautions": ["Some of these results are doubtful; see the notes after them."], "at_300_k_w_per_m_k": 1.26, "along_x_y_and_z_at_300_k_w_per_m_k": [1.2, 1.23, 1.35], "by_temperature_w_per_m_k": {"100 K": 0.475, "150 K": 0.757, "200 K": 0.974, "250 K": 1.14, "300 K": 1.26, "400 K": 1.43, "500 K": 1.53, "600 K": 1.6}, "notes_on_the_results": {"cautions": ["In this cell, halving or doubling the Gaussian changes the value at 100 K by 17%."]}}, "dielectric_response": {"method": "Perturbation theory in r²SCAN+rVV10 by our DFT code, on a shifted 2×2×2 mesh, with the ions' part from the harmonic modes at Γ. One soft mode can dominate that part in a cell.", "known_error": "These weren't themselves checked against measurements. In 356 oxide cells both constants were a median 2% above those of a method in VASP, whose static constant erred by about 25% against measured oxides. That one was 1.6 to 1.8 times too high for five of nine films with much La or Zr, and only 0.4 to 0.6 of the four highest measured constants, those of Nb₂O₅, SrTa₂O₆, LaLuO₃ and a bismuth borate.", "electronic_dielectric_constant": 3.5, "static_dielectric_constant": 7.29, "mean_born_charges_e": {"N": -2.29, "O": -1.95, "Si": 3.29}}, "run_times": ["r²SCAN+rVV10 relaxation, perturbation theory with a field and Allen–Feldman sums in our DFT code (101 atoms): 321 s on 16 vCPUs (AMD EPYC)."]}